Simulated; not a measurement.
{"material": "YPt₂ on GaAs(001)", "family": "metallic compounds on III–V and II–VI semiconductors", "design": {"semiconductor": "GaAs", "face": "(001)", "contact": "YPt2"}, "name": "YPt₂ on GaAs(001)", "semiconductor": "GaAs", "semiconductor_face": "(001)", "contact": "YPt2", "contact_structure": "relaxed from COD 2310882", "contact_space_group": "Fd-3m", "spin": "none, so any magnetic order is left out", "terminating_element": null, "segregated_element": null, "method": "Periodic cells of alternating semiconductor and contact, each with two interfaces and its own orientation of the contact, which takes the strain. The learned potential PET-MAD chose each cell's endings and arrangement. Our DFT code then relaxed all but the semiconductor's middle in r²SCAN (PAW, 480 eV). A barrier joins r²SCAN's Fermi level to the bulk's HSE06 band edges through the electrostatic potential in that middle, with spin–orbit coupling in the valence edge. It and the interface energy are means of the cell's two interfaces. The interface energy is against the bulk semiconductor and the strained contact, whose strain energy is the learned potential's, at the chemical potentials given, which are in the middle of any range that is left free, and against the pure element for any added atoms. That with no reservoir has each cell at the potentials that favour it least, of those that the two crystals allow. A relaxation has settled once its forces are under 0.12 eV/Å and the next step promises under 0.03 eV, or once they are under 0.35 eV/Å and two steps have gained under 0.03 eV.", "check_against_measurements": {"summary": "This method failed its comparison with measurements on such contacts. Against 47 published barriers of cleanly laid contacts on III–V crystals, nearly all pure metals and two on an antimony-covered face, it was 0.30 eV off (root mean square), and 0.19 eV too low on average. The difference between two contacts on one crystal was 0.22 eV off, which is worse than the 0.17 eV of predicting none, though the difference between two semiconductors under one metal did beat that. These compounds, the ordered alloys and interface energies are unchecked. So these values are this method's, and aren't known to be a real contact's.", "properties": {}}, "notes": ["arsenic's chemical potential is against its layers as r²SCAN relaxed them, which lie much further apart than in grey arsenic", "every interface is clean and at 0 K; the search lets the outer 3 to 4 Å of each crystal mix, which for a reactive metal can take up most or all of the contact, as that may be only 11 Å thick", "the search is short and can miss the lowest arrangement, and the barriers have no image lowering or band bending", "the k-mesh is shifted to leave out the zone's centre, so states at a band's very edge aren't sampled; a negative barrier means that the Fermi level lies in the band, and its size is rough", "VASP supplied the band edges' small steps from the k-mesh to the true extrema, and the spin–orbit shift"], "caution": "Some of these results are doubtful; see the notes after them.", "electron_barrier_eV": 0.32, "hole_barrier_eV": 0.9, "hse06_band_gap_eV": 1.23, "interface_energy_J_per_m2": 0.38, "interface_energy_with_no_reservoir_J_per_m2": 1.44, "values_are": "means over the cells", "cells_without_a_result": 0, "barrier_standard_error_eV": 0.11, "barrier_standard_error_is": "from these cells' scatter", "chemical_potentials_against_the_elements_eV": {"Ga": -0.45, "As": -0.45, "Y": -1.78, "Pt": -0.89}, "cells": [{"contact_face": "(111)", "contact_strains_percent": [4.9, 0.9], "area_angstrom2": 80.4, "formula": "As45Ga40Pt36Y22", "electron_barrier_eV": 0.35, "hole_barrier_eV": 0.87, "interface_energy_J_per_m2": 0.36, "k_mesh": [6, 2, 1], "largest_force_eV_per_angstrom": 0.093, "relaxation_settled": true, "thickest_mixed_layer_angstrom": 0.0, "contact_atoms": 58, "contact_atoms_over_3.6_angstrom_from_the_semiconductors": 44, "structure_from_the_learned_potential": {"lattice_angstrom": [[4.01, 4.01, 0.0], [-12.029, 8.019, 0.0], [4.78, -1.805, 38.853]], "species": ["Pt", "Pt", "Pt", "Pt", "Pt", "Pt", "Pt", "Pt", "Pt", "Y", "Y", "Pt", "Pt", "Y", "Y", "Y", "As", "As", "As", "As", "As", "Ga", "Ga", "Ga", "Ga", "Ga", "As", "As", "As", "As", "As", "Ga", "Ga", "Ga", "Ga", "Ga", "As", "As", "As", "As", "As", "Ga", "Ga", "Ga", "Ga", "Ga", "As", "As", "As", "As", "As", "Ga", "Ga", "Ga", "Ga", "Ga", "As", "As", "As", "As", "As", "Ga", "Ga", "Ga", "Ga", "Ga", "As", "As", "As", "As", "As", "Ga", "Ga", "Ga", "Ga", "Ga", "As", "As", "As", "As", "As", "Ga", "Ga", "Ga", "Ga", "Ga", "As", "As", "As", "As", "As", "Ga", "Ga", "Ga", "Ga", "Ga", "As", "As", "As", "As", "As", "Y", "Y", "Y", "Y", "Pt", "Y", "Pt", "Pt", "Pt", "Pt", "Pt", "Pt", "Pt", "Pt", "Pt", "Y", "Y", "Y", "Pt", "Pt", "Pt", "Y", "Y", "Y", "Pt", "Pt", "Pt", "Pt", "Pt", "Pt", "Pt", "Pt", "Pt", "Y", "Y", "Y", "Pt", "Pt", "Pt", "Y", "Y", "Y"], "cartesian_positions_angstrom": [[-5.027, 9.7, -15.625], [-6.334, 4.976, -15.444], [1.69, 2.649, -15.506], [-0.447, 0.846, -15.336], [-7.034, 7.652, -15.545], [-3.636, 4.267, -15.225], [-0.895, 3.648, -15.292], [-1.696, 6.252, -15.085], [-7.664, 10.284, -15.078], [-9.47, 8.508, -13.591], [1.276, 4.159, -13.249], [-7.662, 6.232, -13.412], [-8.079, 11.788, -12.858], [-5.928, 4.031, -12.782], [-5.888, 8.454, -12.922], [-2.206, 4.16, -12.736], [-0.061, 1.956, -11.681], [-4.062, 6.118, -11.618], [-0.067, 6.073, -11.56], [-7.997, 9.871, -11.377], [-7.933, 5.864, -11.103], [1.912, 1.954, -10.042], [-1.999, 1.968, -10.03], [-2.072, 6.068, -9.948], [-5.868, 6.068, -9.833], [-6.05, 10.026, -9.842], [1.984, 3.977, -8.606], [-2.011, 3.999, -8.601], [-5.967, 4.019, -8.48], [-10.066, 8.047, -8.509], [-5.987, 8.038, -8.415], [0.001, 4.01, -7.148], [3.966, 4.012, -7.109], [-3.965, 3.978, -7.081], [-8.048, 8.022, -7.074], [-3.973, 8.031, -7.04], [-0.013, 2.013, -5.703], [-8.017, 6.025, -5.658], [-8.03, 10.033, -5.682], [0.008, 5.987, -5.686], [-3.996, 5.997, -5.679], [-6.015, 10.024, -4.253], [-2.005, 6.015, -4.253], [-6.015, 6.015, -4.253], [2.005, 2.005, -4.253], [-2.005, 2.005, -4.253], [-10.024, 8.019, -2.835], [-6.015, 4.01, -2.835], [-6.015, 8.019, -2.835], [2.005, 4.01, -2.835], [-2.005, 4.01, -2.835], [-4.01, 8.019, -1.418], [0.0, 4.01, -1.418], [-4.01, 4.01, -1.418], [-8.019, 8.019, -1.418], [0.0, 0.0, -1.418], [-8.019, 6.015, 0.0], [0.0, 6.015, 0.0], [-4.01, 6.015, 0.0], [-8.019, 10.024, 0.0], [0.0, 2.005, 0.0], [-2.005, 6.015, 1.418], [2.005, 2.005, 1.418], [-2.005, 2.005, 1.418], [-6.015, 6.015, 1.418], [-6.015, 10.024, 1.418], [-2.005, 8.019, 2.835], [2.005, 4.01, 2.835], [-2.005, 4.01, 2.835], [-6.015, 8.019, 2.835], [-10.024, 8.019, 2.835], [0.0, 4.01, 4.253], [-8.019, 8.019, 4.253], [0.0, 0.0, 4.253], [-4.01, 4.01, 4.253], [-4.01, 8.019, 4.253], [-0.044, 6.006, 5.705], [-7.982, 10.025, 5.686], [-0.053, 2.016, 5.652], [-4.028, 5.996, 5.71], [-7.962, 6.022, 5.668], [1.972, 2.041, 6.982], [-5.923, 10.037, 7.077], [-2.045, 2.001, 7.093], [-2.049, 5.998, 7.15], [-6.017, 6.003, 7.171], [-10.01, 8.112, 8.41], [1.994, 3.979, 8.498], [-5.799, 8.043, 8.529], [-2.073, 3.953, 8.573], [-2.048, 7.97, 8.64], [-7.888, 8.451, 9.642], [-0.026, 3.878, 9.894], [-12.006, 7.988, 9.866], [-4.082, 3.834, 10.039], [-3.904, 8.043, 10.276], [-8.519, 6.399, 10.69], [-0.042, 5.761, 11.552], [-0.04, 1.91, 11.542], [-8.046, 9.999, 11.548], [-4.117, 5.682, 11.774], [2.029, 3.793, 12.564], [-2.102, 3.733, 12.56], [-10.102, 7.939, 12.497], [-6.24, 7.52, 12.542], [-3.998, 9.254, 12.719], [-1.93, 7.381, 13.179], [-3.9, 5.327, 14.48], [-7.902, 11.388, 14.785], [-9.143, 6.671, 14.849], [-1.261, 4.78, 15.069], [-6.542, 5.907, 14.967], [-4.503, 7.975, 14.998], [-3.279, 2.712, 15.05], [1.498, 4.027, 15.232], [-9.812, 9.432, 14.964], [-0.442, 1.952, 16.072], [-7.189, 8.694, 16.132], [-1.889, 7.305, 16.612], [-10.367, 7.662, 16.999], [-4.783, 6.209, 16.958], [0.258, 5.172, 17.269], [2.632, 2.94, 17.649], [-8.172, 5.638, 17.548], [-2.734, 4.139, 17.52], [-8.736, 8.34, 19.038], [-3.443, 6.735, 19.198], [-2.012, 1.675, 19.293], [0.618, 0.986, 19.066], [-6.058, 7.658, 18.954], [-0.696, 6.335, 19.471], [-6.739, 10.341, 19.324], [-5.643, 4.925, 19.126], [0.083, 3.653, 19.495], [-9.33, 10.918, 20.954], [-8.196, 5.616, 20.857], [-2.57, 4.222, 20.809], [-7.304, 8.528, 21.283], [-2.143, 7.604, 21.354], [-0.362, 1.798, 21.435], [-10.301, 7.87, 22.295], [-5.019, 6.414, 21.77], [0.498, 5.16, 22.344]]}, "structure_relaxed_in_r2scan": {"lattice_angstrom": [[4.01, 4.01, 0.0], [-12.029, 8.019, 0.0], [4.788, -1.817, 38.781]], "species": ["Pt", "Pt", "Pt", "Pt", "Pt", "Pt", "Pt", "Pt", "Pt", "Y", "Y", "Pt", "Pt", "Y", "Y", "Y", "As", "As", "As", "As", "As", "Ga", "Ga", "Ga", "Ga", "Ga", "As", "As", "As", "As", "As", "Ga", "Ga", "Ga", "Ga", "Ga", "As", "As", "As", "As", "As", "Ga", "Ga", "Ga", "Ga", "Ga", "As", "As", "As", "As", "As", "Ga", "Ga", "Ga", "Ga", "Ga", "As", "As", "As", "As", "As", "Ga", "Ga", "Ga", "Ga", "Ga", "As", "As", "As", "As", "As", "Ga", "Ga", "Ga", "Ga", "Ga", "As", "As", "As", "As", "As", "Ga", "Ga", "Ga", "Ga", "Ga", "As", "As", "As", "As", "As", "Ga", "Ga", "Ga", "Ga", "Ga", "As", "As", "As", "As", "As", "Y", "Y", "Y", "Y", "Pt", "Y", "Pt", "Pt", "Pt", "Pt", "Pt", "Pt", "Pt", "Pt", "Pt", "Y", "Y", "Y", "Pt", "Pt", "Pt", "Y", "Y", "Y", "Pt", "Pt", "Pt", "Pt", "Pt", "Pt", "Pt", "Pt", "Pt", "Y", "Y", "Y", "Pt", "Pt", "Pt", "Y", "Y", "Y"], "cartesian_positions_angstrom": [[-5.055, 9.708, -15.528], [-6.379, 4.954, -15.439], [1.687, 2.635, -15.453], [-0.444, 0.857, -15.343], [-7.033, 7.632, -15.501], [-3.652, 4.261, -15.211], [-0.876, 3.63, -15.299], [-1.691, 6.228, -15.125], [-7.709, 10.264, -15.045], [-9.498, 8.509, -13.584], [1.266, 4.205, -13.282], [-7.619, 6.235, -13.358], [-8.099, 11.782, -12.853], [-5.864, 3.997, -12.852], [-5.921, 8.489, -12.925], [-2.205, 4.182, -12.799], [-0.046, 1.981, -11.655], [-4.072, 6.126, -11.576], [-0.053, 6.065, -11.499], [-8.012, 9.848, -11.342], [-7.947, 5.813, -11.07], [1.909, 1.974, -10.025], [-1.979, 1.982, -10.021], [-2.086, 6.07, -9.953], [-5.882, 6.061, -9.826], [-6.066, 10.035, -9.836], [1.996, 3.997, -8.584], [-2.007, 4.013, -8.585], [-5.97, 4.015, -8.472], [-10.063, 8.051, -8.493], [-5.992, 8.041, -8.41], [0.001, 4.016, -7.147], [3.972, 4.014, -7.103], [-3.965, 3.973, -7.084], [-8.042, 8.021, -7.078], [-3.977, 8.029, -7.047], [-0.01, 2.018, -5.688], [-8.018, 6.024, -5.65], [-8.029, 10.034, -5.669], [0.01, 5.989, -5.671], [-3.998, 5.996, -5.669], [-6.015, 10.024, -4.253], [-2.005, 6.015, -4.253], [-6.015, 6.015, -4.253], [2.005, 2.005, -4.253], [-2.005, 2.005, -4.253], [-10.024, 8.019, -2.835], [-6.015, 4.01, -2.835], [-6.015, 8.019, -2.835], [2.005, 4.01, -2.835], [-2.005, 4.01, -2.835], [-4.01, 8.019, -1.418], [0.0, 4.01, -1.418], [-4.01, 4.01, -1.418], [-8.019, 8.019, -1.418], [0.0, 0.0, -1.418], [-8.019, 6.015, 0.0], [0.0, 6.015, 0.0], [-4.01, 6.015, 0.0], [-8.019, 10.024, 0.0], [0.0, 2.005, 0.0], [-2.005, 6.015, 1.418], [2.005, 2.005, 1.418], [-2.005, 2.005, 1.418], [-6.015, 6.015, 1.418], [-6.015, 10.024, 1.418], [-2.005, 8.019, 2.835], [2.005, 4.01, 2.835], [-2.005, 4.01, 2.835], [-6.015, 8.019, 2.835], [-10.024, 8.019, 2.835], [0.0, 4.01, 4.253], [-8.019, 8.019, 4.253], [0.0, 0.0, 4.253], [-4.01, 4.01, 4.253], [-4.01, 8.019, 4.253], [-0.044, 6.008, 5.692], [-7.976, 10.024, 5.672], [-0.05, 2.015, 5.642], [-4.025, 6.0, 5.696], [-7.957, 6.022, 5.659], [1.978, 2.037, 6.982], [-5.918, 10.036, 7.079], [-2.043, 2.0, 7.093], [-2.048, 5.997, 7.155], [-6.01, 6.003, 7.178], [-9.996, 8.106, 8.407], [2.006, 3.974, 8.482], [-5.781, 8.046, 8.518], [-2.062, 3.955, 8.557], [-2.033, 7.976, 8.633], [-7.864, 8.42, 9.658], [-0.016, 3.872, 9.877], [-11.998, 7.968, 9.858], [-4.064, 3.815, 10.038], [-3.884, 8.05, 10.293], [-8.581, 6.392, 10.681], [-0.026, 5.742, 11.502], [-0.044, 1.905, 11.475], [-8.031, 10.0, 11.529], [-4.092, 5.638, 11.755], [2.039, 3.773, 12.588], [-2.094, 3.725, 12.632], [-10.126, 7.952, 12.584], [-6.2, 7.456, 12.569], [-4.012, 9.246, 12.698], [-1.904, 7.359, 13.206], [-3.899, 5.323, 14.521], [-7.926, 11.395, 14.875], [-9.129, 6.67, 14.862], [-1.236, 4.808, 15.051], [-6.552, 5.882, 14.945], [-4.536, 7.974, 14.976], [-3.276, 2.71, 15.047], [1.462, 4.029, 15.198], [-9.827, 9.447, 14.978], [-0.449, 1.947, 16.129], [-7.186, 8.686, 16.12], [-1.893, 7.327, 16.605], [-10.323, 7.682, 16.992], [-4.814, 6.244, 16.948], [0.284, 5.169, 17.245], [2.643, 2.924, 17.649], [-8.196, 5.66, 17.558], [-2.736, 4.166, 17.489], [-8.783, 8.36, 19.11], [-3.446, 6.763, 19.165], [-2.037, 1.696, 19.286], [0.586, 0.978, 19.022], [-6.086, 7.667, 18.893], [-0.698, 6.354, 19.43], [-6.742, 10.344, 19.292], [-5.636, 4.935, 19.121], [0.058, 3.661, 19.449], [-9.319, 10.942, 20.91], [-8.189, 5.619, 20.86], [-2.589, 4.228, 20.754], [-7.213, 8.519, 21.234], [-2.14, 7.582, 21.337], [-0.35, 1.8, 21.391], [-10.287, 7.881, 22.193], [-5.034, 6.404, 21.719], [0.47, 5.143, 22.311]]}}, {"contact_face": "(100)", "contact_strains_percent": [4.9, 4.9], "area_angstrom2": 64.3, "formula": "As34Ga31Pt32Y21", "electron_barrier_eV": 0.5, "hole_barrier_eV": 0.73, "interface_energy_J_per_m2": 0.25, "rough_electron_barriers_at_the_semiconductors_upper_and_lower_faces_from_the_field_in_its_middle_eV": [0.82, 0.17], "k_mesh": [4, 4, 1], "largest_force_eV_per_angstrom": 0.076, "relaxation_settled": true, "thickest_mixed_layer_angstrom": 1.5, "contact_atoms": 53, "contact_atoms_over_3.6_angstrom_from_the_semiconductors": 33, "structure_from_the_learned_potential": {"lattice_angstrom": [[8.019, 0.0, 0.0], [0.0, 8.019, 0.0], [-0.174, -0.037, 39.351]], "species": ["Pt", "Pt", "Pt", "Pt", "Y", "Y", "Pt", "Pt", "Pt", "Pt", "Y", "As", "As", "As", "Y", "Y", "Y", "As", "Ga", "Ga", "Ga", "Ga", "As", "As", "As", "As", "Ga", "Ga", "Ga", "Ga", "As", "As", "As", "As", "Ga", "Ga", "Ga", "Ga", "As", "As", "As", "As", "Ga", "Ga", "Ga", "Ga", "As", "As", "As", "As", "Ga", "Ga", "Ga", "Ga", "As", "As", "As", "As", "Ga", "Ga", "Ga", "Ga", "As", "As", "As", "As", "Ga", "Ga", "Ga", "Ga", "As", "As", "As", "As", "Y", "Ga", "Ga", "Ga", "As", "As", "Y", "Y", "Pt", "Pt", "Pt", "Pt", "Y", "Y", "Pt", "Pt", "Pt", "Pt", "Y", "Y", "Pt", "Pt", "Pt", "Pt", "Y", "Y", "Pt", "Pt", "Pt", "Pt", "Y", "Y", "Pt", "Pt", "Pt", "Pt", "Y", "Y", "Pt", "Pt", "Pt", "Pt", "Y", "Y"], "cartesian_positions_angstrom": [[0.743, 7.705, -16.127], [6.787, 5.851, -16.032], [4.581, 3.776, -15.763], [2.947, 1.434, -16.052], [7.302, 3.284, -14.809], [3.922, 6.586, -15.063], [2.191, 3.401, -14.376], [6.839, 7.755, -14.077], [0.879, 5.804, -14.096], [4.739, 1.468, -14.142], [1.532, 0.691, -13.471], [6.613, 5.731, -12.559], [6.813, 1.772, -12.413], [2.624, 6.157, -12.183], [4.497, 3.89, -12.6], [0.853, 3.889, -11.719], [4.855, 7.87, -11.565], [2.985, 1.962, -11.363], [6.982, 5.937, -10.04], [6.97, 2.002, -9.86], [1.489, 6.156, -9.848], [1.452, 1.969, -9.505], [6.091, 4.015, -8.699], [6.095, 7.957, -8.732], [1.994, 4.12, -8.46], [2.001, 7.975, -8.346], [4.088, 4.027, -7.174], [7.981, 4.038, -7.08], [4.112, 8.006, -7.105], [7.986, 7.976, -7.012], [4.047, 6.003, -5.704], [4.044, 2.018, -5.732], [7.986, 5.99, -5.63], [7.999, 2.011, -5.685], [6.015, 2.005, -4.253], [6.015, 6.015, -4.253], [2.005, 2.005, -4.253], [2.005, 6.015, -4.253], [6.015, 4.01, -2.835], [6.015, 0.0, -2.835], [2.005, 4.01, -2.835], [2.005, 0.0, -2.835], [0.0, 0.0, -1.418], [0.0, 4.01, -1.418], [4.01, 0.0, -1.418], [4.01, 4.01, -1.418], [0.0, 2.005, 0.0], [0.0, 6.015, 0.0], [4.01, 2.005, 0.0], [4.01, 6.015, 0.0], [2.005, 6.015, 1.418], [2.005, 2.005, 1.418], [6.015, 6.015, 1.418], [6.015, 2.005, 1.418], [2.005, 0.0, 2.835], [2.005, 4.01, 2.835], [6.015, 0.0, 2.835], [6.015, 4.01, 2.835], [4.01, 4.01, 4.253], [4.01, 0.0, 4.253], [8.019, 4.01, 4.253], [8.019, 0.0, 4.253], [4.007, 6.034, 5.709], [4.014, 1.989, 5.63], [8.056, 6.008, 5.664], [8.033, 2.01, 5.712], [5.94, 2.15, 7.077], [6.074, 5.906, 7.068], [2.104, 1.986, 7.102], [1.987, 6.053, 7.169], [6.12, 7.997, 8.402], [1.86, 3.968, 8.446], [5.721, 4.077, 8.613], [1.847, 0.068, 8.662], [7.789, 2.452, 9.612], [4.074, 7.919, 9.696], [2.505, 3.675, 10.759], [6.711, 7.598, 10.788], [0.417, 5.706, 10.912], [4.434, 1.906, 11.146], [5.489, 4.671, 11.484], [1.745, 0.399, 11.681], [4.59, 7.426, 12.205], [0.443, 3.558, 12.306], [6.716, 1.486, 12.376], [2.533, 5.52, 12.482], [3.35, 2.837, 13.6], [7.424, 6.684, 13.541], [4.613, 5.61, 14.259], [0.653, 1.669, 14.27], [6.53, 3.52, 14.318], [2.66, 7.6, 14.282], [5.429, 0.738, 15.179], [1.399, 4.76, 15.3], [4.508, 3.682, 16.194], [0.573, 7.636, 16.047], [6.554, 5.594, 16.16], [2.618, 1.509, 16.155], [7.594, 2.545, 17.027], [3.651, 6.595, 17.025], [0.542, 5.775, 17.994], [4.516, 1.716, 18.072], [2.339, 3.564, 17.868], [6.549, 7.791, 17.802], [1.643, 0.591, 18.848], [5.608, 4.576, 18.875], [0.431, 3.778, 19.79], [4.662, 7.564, 19.734], [2.674, 5.538, 19.656], [6.609, 1.626, 19.812], [3.567, 2.663, 20.702], [7.526, 6.702, 20.602], [4.58, 5.546, 21.554], [0.77, 1.688, 21.48], [6.547, 3.562, 21.728], [2.59, 7.507, 21.473], [5.744, 0.756, 22.563], [1.484, 4.689, 22.477]]}, "structure_relaxed_in_r2scan": {"lattice_angstrom": [[8.019, 0.0, 0.0], [0.0, 8.019, 0.0], [-0.153, -0.026, 39.344]], "species": ["Pt", "Pt", "Pt", "Pt", "Y", "Y", "Pt", "Pt", "Pt", "Pt", "Y", "As", "As", "As", "Y", "Y", "Y", "As", "Ga", "Ga", "Ga", "Ga", "As", "As", "As", "As", "Ga", "Ga", "Ga", "Ga", "As", "As", "As", "As", "Ga", "Ga", "Ga", "Ga", "As", "As", "As", "As", "Ga", "Ga", "Ga", "Ga", "As", "As", "As", "As", "Ga", "Ga", "Ga", "Ga", "As", "As", "As", "As", "Ga", "Ga", "Ga", "Ga", "As", "As", "As", "As", "Ga", "Ga", "Ga", "Ga", "As", "As", "As", "As", "Y", "Ga", "Ga", "Ga", "As", "As", "Y", "Y", "Pt", "Pt", "Pt", "Pt", "Y", "Y", "Pt", "Pt", "Pt", "Pt", "Y", "Y", "Pt", "Pt", "Pt", "Pt", "Y", "Y", "Pt", "Pt", "Pt", "Pt", "Y", "Y", "Pt", "Pt", "Pt", "Pt", "Y", "Y", "Pt", "Pt", "Pt", "Pt", "Y", "Y"], "cartesian_positions_angstrom": [[0.661, 7.721, -16.137], [6.793, 5.796, -15.989], [4.593, 3.771, -15.773], [2.924, 1.412, -16.064], [7.306, 3.206, -14.873], [3.904, 6.598, -15.092], [2.202, 3.406, -14.368], [6.789, 7.777, -14.098], [0.867, 5.783, -14.123], [4.672, 1.464, -14.121], [1.504, 0.686, -13.5], [6.609, 5.777, -12.514], [6.783, 1.821, -12.411], [2.595, 6.173, -12.178], [4.516, 3.912, -12.62], [0.825, 3.888, -11.79], [4.82, 7.899, -11.602], [2.958, 1.981, -11.398], [6.983, 5.947, -10.026], [6.977, 1.991, -9.86], [1.495, 6.163, -9.854], [1.457, 1.978, -9.516], [6.102, 4.013, -8.678], [6.101, 7.96, -8.712], [2.009, 4.128, -8.463], [2.003, 7.983, -8.346], [4.099, 4.028, -7.183], [7.998, 4.041, -7.083], [4.116, 8.009, -7.114], [7.983, 7.982, -7.011], [4.046, 6.004, -5.698], [4.044, 2.023, -5.724], [7.992, 5.994, -5.626], [8.006, 2.019, -5.674], [6.015, 2.005, -4.253], [6.015, 6.015, -4.253], [2.005, 2.005, -4.253], [2.005, 6.015, -4.253], [6.015, 4.01, -2.835], [6.015, 0.0, -2.835], [2.005, 4.01, -2.835], [2.005, 0.0, -2.835], [0.0, 0.0, -1.418], [0.0, 4.01, -1.418], [4.01, 0.0, -1.418], [4.01, 4.01, -1.418], [0.0, 2.005, 0.0], [0.0, 6.015, 0.0], [4.01, 2.005, 0.0], [4.01, 6.015, 0.0], [2.005, 6.015, 1.418], [2.005, 2.005, 1.418], [6.015, 6.015, 1.418], [6.015, 2.005, 1.418], [2.005, 0.0, 2.835], [2.005, 4.01, 2.835], [6.015, 0.0, 2.835], [6.015, 4.01, 2.835], [4.01, 4.01, 4.253], [4.01, 0.0, 4.253], [8.019, 4.01, 4.253], [8.019, 0.0, 4.253], [4.002, 6.034, 5.706], [4.017, 1.994, 5.62], [8.066, 6.013, 5.655], [8.034, 2.015, 5.684], [5.951, 2.159, 7.063], [6.077, 5.933, 7.063], [2.09, 1.985, 7.093], [1.986, 6.052, 7.192], [6.114, 8.025, 8.392], [1.797, 3.953, 8.439], [5.71, 4.093, 8.589], [1.827, 0.078, 8.648], [7.739, 2.46, 9.671], [4.064, 7.896, 9.698], [2.496, 3.676, 10.755], [6.711, 7.611, 10.808], [0.369, 5.684, 10.954], [4.487, 1.885, 11.131], [5.451, 4.734, 11.466], [1.724, 0.369, 11.715], [4.595, 7.48, 12.259], [0.487, 3.534, 12.353], [6.711, 1.474, 12.419], [2.532, 5.494, 12.504], [3.371, 2.841, 13.568], [7.415, 6.669, 13.571], [4.63, 5.596, 14.248], [0.686, 1.658, 14.27], [6.576, 3.498, 14.344], [2.633, 7.54, 14.322], [5.419, 0.732, 15.181], [1.432, 4.769, 15.308], [4.5, 3.668, 16.161], [0.536, 7.664, 16.065], [6.566, 5.566, 16.17], [2.642, 1.487, 16.151], [7.622, 2.52, 17.024], [3.685, 6.599, 17.065], [0.58, 5.776, 17.993], [4.553, 1.731, 18.059], [2.359, 3.541, 17.875], [6.529, 7.736, 17.834], [1.633, 0.564, 18.872], [5.626, 4.526, 18.863], [0.442, 3.784, 19.79], [4.63, 7.624, 19.773], [2.708, 5.523, 19.654], [6.654, 1.596, 19.797], [3.551, 2.695, 20.684], [7.489, 6.665, 20.613], [4.61, 5.579, 21.552], [0.802, 1.695, 21.476], [6.525, 3.538, 21.694], [2.544, 7.46, 21.496], [5.707, 0.764, 22.529], [1.497, 4.707, 22.487]]}}, {"contact_face": "(311)", "contact_strains_percent": [4.9, -5.1], "area_angstrom2": 48.2, "formula": "As21Ga22Pt22Y14", "electron_barrier_eV": 0.12, "hole_barrier_eV": 1.11, "interface_energy_J_per_m2": 0.53, "depth_of_the_deepest_atom_whose_bonding_differs_from_the_bulks_angstrom": 4.3, "k_mesh": [6, 4, 1], "largest_force_eV_per_angstrom": 0.088, "relaxation_settled": true, "thickest_mixed_layer_angstrom": 2.6, "contact_atoms": 36, "contact_atoms_over_3.6_angstrom_from_the_semiconductors": 20, "structure_from_the_learned_potential": {"lattice_angstrom": [[4.01, 4.01, 0.0], [-8.019, 4.01, 0.0], [-2.332, -1.316, 34.804]], "species": ["Y", "Pt", "Pt", "Pt", "Y", "Pt", "Pt", "Y", "Pt", "Pt", "Y", "Ga", "Ga", "Y", "As", "As", "As", "Ga", "Ga", "Ga", "As", "As", "As", "Ga", "Ga", "Ga", "As", "As", "As", "Ga", "Ga", "Ga", "As", "As", "As", "Ga", "Ga", "Ga", "As", "As", "As", "Ga", "Ga", "Ga", "As", "As", "As", "Ga", "Ga", "Ga", "As", "As", "Y", "As", "Y", "Ga", "Pt", "Pt", "Y", "Ga", "Pt", "Pt", "Pt", "Pt", "Y", "Y", "Pt", "Y", "Pt", "Pt", "Pt", "Y", "Pt", "Y", "Pt", "Pt", "Pt", "Y", "Pt"], "cartesian_positions_angstrom": [[-3.582, 2.429, -14.477], [-0.817, 1.62, -14.421], [-2.671, 5.466, -14.446], [1.113, 3.573, -14.169], [-6.0, 4.678, -14.085], [-1.299, 3.797, -12.924], [-1.448, 6.472, -12.22], [3.221, 3.381, -12.137], [-3.665, 4.758, -11.991], [0.378, 1.982, -11.919], [-2.824, 2.289, -10.945], [-5.842, 4.601, -10.929], [-2.397, 5.776, -10.047], [0.225, 2.037, -9.174], [2.069, 4.103, -8.757], [-1.966, 3.9, -8.567], [-6.062, 3.803, -8.52], [-3.992, 3.977, -7.154], [0.074, 4.18, -7.103], [3.931, 3.918, -7.059], [-4.024, 5.954, -5.684], [0.014, 2.039, -5.731], [-4.006, 2.064, -5.646], [-2.005, 2.005, -4.253], [-2.005, 6.015, -4.253], [-6.015, 6.015, -4.253], [-2.005, 4.01, -2.835], [-6.015, 4.01, -2.835], [2.005, 4.01, -2.835], [0.0, 0.0, -1.418], [0.0, 4.01, -1.418], [-4.01, 4.01, -1.418], [0.0, 2.005, 0.0], [0.0, 6.015, 0.0], [-4.01, 6.015, 0.0], [-2.005, 6.015, 1.418], [2.005, 2.005, 1.418], [-2.005, 2.005, 1.418], [-6.015, 4.01, 2.835], [2.005, 4.01, 2.835], [-2.005, 4.01, 2.835], [0.0, 4.01, 4.253], [-4.01, 4.01, 4.253], [0.0, 0.0, 4.253], [-0.013, 6.022, 5.737], [-4.105, 6.011, 5.691], [0.081, 2.0, 5.653], [-2.163, 6.193, 7.089], [-1.852, 1.911, 7.034], [-6.064, 5.966, 7.225], [-1.905, 3.969, 8.575], [2.121, 3.964, 8.656], [-4.0, 2.13, 9.003], [-6.09, 4.145, 8.919], [-3.784, 5.676, 10.222], [0.17, 3.213, 10.183], [1.438, 1.405, 11.183], [-2.11, 3.477, 11.24], [2.661, 4.524, 11.538], [-0.36, 5.329, 11.649], [-4.734, 3.716, 12.154], [-5.092, 6.12, 13.414], [-3.055, 2.079, 13.572], [-6.994, 4.074, 13.573], [0.092, 2.96, 13.424], [-2.453, 5.116, 13.744], [2.652, 4.457, 14.707], [-4.773, 3.513, 15.502], [-1.816, 2.819, 15.894], [-3.788, 6.688, 15.806], [0.254, 4.731, 15.892], [1.143, 1.817, 16.241], [-2.064, 5.173, 17.133], [2.594, 4.376, 17.797], [-6.589, 3.542, 18.17], [-0.474, 3.356, 18.192], [-4.556, 5.511, 18.091], [-3.525, 2.674, 18.501], [1.195, 1.828, 19.532]]}, "structure_relaxed_in_r2scan": {"lattice_angstrom": [[4.01, 4.01, 0.0], [-8.019, 4.01, 0.0], [-2.347, -1.307, 34.803]], "species": ["Y", "Pt", "Pt", "Pt", "Y", "Pt", "Pt", "Y", "Pt", "Pt", "Y", "Ga", "Ga", "Y", "As", "As", "As", "Ga", "Ga", "Ga", "As", "As", "As", "Ga", "Ga", "Ga", "As", "As", "As", "Ga", "Ga", "Ga", "As", "As", "As", "Ga", "Ga", "Ga", "As", "As", "As", "Ga", "Ga", "Ga", "As", "As", "As", "Ga", "Ga", "Ga", "As", "As", "Y", "As", "Y", "Ga", "Pt", "Pt", "Y", "Ga", "Pt", "Pt", "Pt", "Pt", "Y", "Y", "Pt", "Y", "Pt", "Pt", "Pt", "Y", "Pt", "Y", "Pt", "Pt", "Pt", "Y", "Pt"], "cartesian_positions_angstrom": [[-3.569, 2.462, -14.47], [-0.856, 1.624, -14.412], [-2.678, 5.458, -14.431], [1.112, 3.535, -14.192], [-5.998, 4.657, -14.115], [-1.261, 3.807, -12.91], [-1.424, 6.446, -12.228], [3.24, 3.365, -12.221], [-3.643, 4.759, -11.95], [0.363, 1.986, -11.927], [-2.768, 2.26, -10.983], [-5.848, 4.587, -10.964], [-2.37, 5.79, -10.023], [0.238, 2.058, -9.206], [2.039, 4.148, -8.698], [-1.967, 3.911, -8.539], [-6.075, 3.82, -8.506], [-4.003, 3.984, -7.157], [0.066, 4.175, -7.071], [3.917, 3.926, -7.047], [-4.022, 5.959, -5.671], [0.012, 2.035, -5.703], [-4.011, 2.073, -5.628], [-2.005, 2.005, -4.253], [-2.005, 6.015, -4.253], [-6.015, 6.015, -4.253], [-2.005, 4.01, -2.835], [-6.015, 4.01, -2.835], [2.005, 4.01, -2.835], [0.0, 0.0, -1.418], [0.0, 4.01, -1.418], [-4.01, 4.01, -1.418], [0.0, 2.005, 0.0], [0.0, 6.015, 0.0], [-4.01, 6.015, 0.0], [-2.005, 6.015, 1.418], [2.005, 2.005, 1.418], [-2.005, 2.005, 1.418], [-6.015, 4.01, 2.835], [2.005, 4.01, 2.835], [-2.005, 4.01, 2.835], [0.0, 4.01, 4.253], [-4.01, 4.01, 4.253], [0.0, 0.0, 4.253], [-0.005, 6.021, 5.694], [-4.104, 6.015, 5.683], [0.088, 2.006, 5.63], [-2.139, 6.181, 7.075], [-1.852, 1.908, 7.008], [-6.066, 5.97, 7.234], [-1.886, 3.976, 8.557], [2.155, 3.968, 8.642], [-3.967, 2.122, 9.003], [-6.075, 4.16, 8.914], [-3.756, 5.654, 10.208], [0.164, 3.202, 10.181], [1.495, 1.435, 11.183], [-2.136, 3.339, 11.24], [2.631, 4.45, 11.569], [-0.385, 5.314, 11.623], [-4.729, 3.722, 12.189], [-5.139, 6.059, 13.502], [-3.112, 2.044, 13.588], [-7.055, 4.036, 13.505], [0.05, 2.937, 13.441], [-2.472, 5.09, 13.723], [2.637, 4.444, 14.712], [-4.799, 3.5, 15.495], [-1.822, 2.847, 15.865], [-3.754, 6.728, 15.813], [0.256, 4.732, 15.913], [1.162, 1.827, 16.231], [-2.074, 5.175, 17.152], [2.585, 4.428, 17.802], [-6.596, 3.555, 18.176], [-0.497, 3.334, 18.18], [-4.568, 5.533, 18.098], [-3.541, 2.711, 18.494], [1.191, 1.853, 19.539]]}}], "notes_on_the_results": {"notes": ["in cells 1 and 2 the two interfaces together are rich in the semiconductor's anions, as the search could choose among a face's endings and add atoms; a real contact with fewer to draw on could have another barrier", "at electron barriers under 0.23 eV the Fermi level is inside r²SCAN's own conduction band, whose electrons may hold the barrier up", "in 1 of its 3 cells the two crystals have mixed, so the interface isn't abrupt: the barrier there is that of the mixed layer found, and not of the contact's own crystal and face, and the interface energy includes the heat of that reaction, as far as this thin cell and short search let it go", "the search could add or remove atoms at the chemical potentials given, as if from a reservoir, and the interface energy includes what that gained; had the two crystals been their only source, with pure elements left over, the same cells would give 1.44 J/m², or less if those elements reacted in turn", "the calculated gap is 0.2 to 0.4 eV narrower than the measured one"]}, "run_times": ["structure search with the learned potential PET-MAD, 3 runs (79 to 143 atoms): 677 to 877 s each on 16 vCPUs (AMD EPYC).", "r²SCAN relaxation in our DFT code, 3 runs (79 to 143 atoms): 94 to 426 s each on 16 vCPUs (AMD EPYC, Intel Xeon).", "r²SCAN single point in our DFT code (143 atoms): 504 s on 60 vCPUs (Intel Xeon).", "r²SCAN single point in our DFT code, 2 runs (79 to 118 atoms): 105 to 175 s each on 16 vCPUs (AMD EPYC)."]}